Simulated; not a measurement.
{"material": "amorphous SiO₂/largely crystalline HfO₂ with an oxide layer of 75% Sr and 25% Li", "family": "dipole layers between amorphous silica and largely crystalline hafnia", "design": {"dopant": "Sr", "codopant": "Li", "share": 25}, "added_cations_1e14_per_cm2": {"Li": 1.81, "Sr": 5.44}, "method": "Learned potentials made this structure. NEP89 quenched the two films, and PET-MAD relaxed them, and then, with every mass set to 25 u, melted the middle of the stack at 5000 K, held it at 3200 K for 4.5 ps, cooled it to 1400 K in 9 ps and then to 100 K, and relaxed it. r²SCAN at 500 eV (PAW, Γ point, dipole correction) then relaxed it for up to 12 steps, towards 0.12 eV/Å. Atoms tagged 0 stayed where the potentials put them, and those tagged 2 moved as one body. The undoped stacks' and crystalline oxides' values were calculated beforehand in the DFT code, with the same PAW files. A threshold shift is the vacuum step of a blank, which is the same stack with a layer of HfO₂, less this stack's.", "check_against_measurements": "This method missed its check: for six elements, differences between mean shifts were 0.32 V off, where 0.25 was allowed and predicting no change gives 0.44. That supports a large change's direction, and not its size. The other quantities are unchecked. No measured shift was compared for Li. Measured with Sr alone, in other stacks: the most negative of five caps of unknown dose (Kirsch et al., Applied Physics Letters, 2008), whose shifts were 0.25 to 0.6 V in size (Sivasubramani et al., VLSI Symposium 2007).", "limits": "There is no silicon channel, gate metal or fixed charge, and the layer was put at the interface by hand. The potentials have no explicit long-range electrostatics. PET-MAD's energies favour large dipoles more than r²SCAN's do, so it probably exaggerates differences between layers. The slab's free faces can set its gap. The melt's height is fixed by an assumed volume for each oxide, which the added thickness mostly repeats.", "note": "This is one small glass. Its step scatters from glass to glass by 0.6 to 1.2 V, depending on the layer, so only the mean of many is a prediction. A state's shares are as the DFT code divides it among the atoms, and another division would give other shares.", "zero_of_the_shifts": "The blank only adds HfO₂ to HfO₂, which should shift nothing, yet its vacuum step lies 0.26 ± 0.05 V from that of the stack with no layer, for an unknown cause. So the zero of these shifts is unsure by about that much, and those from the blank were mostly more negative than the measured ones.", "threshold_shift_of_all_cells_V": {"mean": -1.219, "standard_error": 0.075, "cells": 128, "mean_from_the_stack_with_no_layer": -0.954}, "r2SCAN": {"vacuum_step_hafnia_less_silica_eV": -0.102, "slab_gap_eV": 4.046, "highest_filled_state_shares": {"O": 0.95, "Si": 0.0, "Hf": 0.04, "Sr": 0.0, "Li": 0.01}, "lowest_empty_state_shares": {"O": 0.65, "Si": 0.15, "Hf": 0.1, "Sr": 0.09, "Li": 0.01}, "threshold_shift_V": -0.632, "largest_force_left_eV_per_angstrom": 0.11, "dopants": {"Li": {"effective_coordination_number": 3.22, "oxygen_bond_angstrom": 1.94, "share_of_its_oxygens_on_Si": 0.0, "share_of_its_oxygens_on_Hf": 1.0}, "Sr": {"effective_coordination_number": 4.82, "oxygen_bond_angstrom": 2.513, "share_of_its_oxygens_on_Si": 0.5, "share_of_its_oxygens_on_Hf": 0.54}}, "Si_O_Si_bridges": 45, "oxygens_on_one_Si": 6, "O_O_bonds": 0}, "structure_from_the_learned_potentials": {"cell_angstrom": [10.5, 10.5, 29.0], "elements": "O O Si O O O O O O O Si O O O Si Si O O Si Si O O Si Si O O Si O Si Si O Si Si Si Si Si O Si Si O Si O Si O O O O O Si O O O O O O Si O O O O O O O Si O O Si O O O O O O Hf Hf Hf O O O Hf O O O O O Hf O O O Hf Hf Hf O O O Hf O O O O O Hf O O O O O O O Hf O O O O Hf O Hf O O Hf Hf O O O Hf O O O O O Hf O Hf Hf Hf Hf O Hf O O O Hf O Hf O O Sr Sr Sr O Sr O Sr Li O O Li O Sr", "tags": "101000101101001011110110100000111000111111111010111100001000001000010111221122212111221111121222212112122121221211111212211122222221111211122221111111111111111", "positions_angstrom": [[8.435, 8.869, 10.176], [10.096, 2.97, 6.249], [1.17, 9.682, 11.369], [10.276, 7.886, 8.373], [8.275, 9.634, 7.729], [0.673, 5.413, 7.491], [8.436, 5.022, 10.422], [6.567, 9.819, 5.584], [1.209, 6.268, 9.94], [1.589, 0.48, 12.179], [7.968, 6.648, 6.598], [5.405, 4.1, 13.956], [10.433, 0.871, 7.794], [6.603, 4.826, 8.59], [6.792, 6.832, 12.577], [10.237, 1.318, 6.239], [3.548, 1.015, 13.926], [8.063, 0.172, 12.171], [8.454, 1.777, 12.216], [2.401, 5.583, 10.886], [8.426, 7.992, 5.742], [3.588, 1.97, 11.374], [6.494, 4.02, 12.809], [3.906, 7.888, 8.148], [3.744, 6.526, 10.99], [9.047, 0.356, 5.615], [1.273, 0.52, 8.625], [5.052, 3.951, 6.769], [8.095, 9.594, 6.116], [8.754, 8.41, 8.681], [6.085, 4.094, 11.202], [3.784, 8.173, 11.079], [3.179, 2.63, 9.934], [2.573, 0.771, 6.085], [4.541, 2.48, 7.22], [5.128, 10.182, 6.25], [2.21, 8.484, 11.552], [0.295, 3.382, 12.948], [8.653, 9.218, 11.718], [7.991, 8.022, 12.603], [6.819, 5.178, 10.198], [4.786, 8.898, 12.022], [2.704, 1.556, 12.698], [2.835, 4.192, 10.163], [1.803, 2.842, 13.17], [2.347, 10.496, 7.521], [7.522, 5.353, 12.973], [4.578, 6.407, 8.0], [9.36, 3.704, 10.241], [0.034, 3.89, 11.366], [6.496, 6.614, 10.947], [8.608, 2.322, 10.694], [7.896, 7.128, 8.167], [5.435, 1.147, 6.931], [3.135, 2.264, 6.424], [9.962, 4.317, 7.212], [7.233, 2.536, 12.973], [4.354, 2.448, 8.826], [2.32, 7.533, 7.91], [6.473, 6.124, 6.241], [8.878, 5.3, 6.488], [1.109, 0.936, 5.404], [4.018, 8.647, 9.55], [0.96, 6.769, 8.385], [9.624, 3.639, 8.658], [4.681, 8.892, 7.135], [5.628, 5.337, 7.392], [1.856, 1.855, 9.363], [3.78, 10.468, 5.326], [10.25, 9.128, 11.999], [10.334, 4.523, 13.984], [0.913, 9.979, 9.801], [5.787, 5.593, 21.664], [7.042, 2.091, 23.245], [0.27, 5.07, 16.038], [8.591, 2.138, 19.297], [8.51, 5.595, 21.85], [5.788, 2.091, 21.663], [5.75, 0.342, 23.62], [3.358, 9.074, 18.949], [5.748, 7.348, 23.62], [2.511, 7.22, 19.125], [4.877, 7.561, 19.949], [6.983, 10.026, 15.522], [0.495, 3.843, 23.612], [9.627, 7.343, 22.138], [0.066, 1.807, 18.451], [9.848, 6.878, 20.003], [4.653, 3.861, 20.017], [4.971, 1.987, 19.283], [6.84, 0.388, 17.245], [7.044, 9.09, 23.245], [9.405, 0.426, 20.076], [3.263, 2.094, 21.86], [5.791, 9.088, 21.662], [9.625, 3.843, 22.137], [0.496, 0.342, 23.612], [10.47, 8.12, 17.692], [8.512, 9.092, 21.852], [9.417, 3.878, 19.998], [8.128, 9.488, 18.208], [4.374, 7.346, 22.15], [8.252, 1.901, 17.29], [8.192, 7.341, 23.668], [2.937, 3.843, 23.672], [3.092, 1.969, 18.506], [5.749, 3.845, 23.62], [7.248, 6.953, 19.082], [8.19, 3.843, 23.664], [1.787, 9.092, 23.245], [1.834, 4.011, 19.909], [0.495, 7.343, 23.612], [0.281, 5.309, 18.087], [10.258, 7.557, 14.892], [8.806, 5.543, 18.802], [5.459, 9.434, 18.169], [1.562, 2.123, 19.698], [0.538, 5.587, 21.656], [8.701, 5.444, 16.707], [1.788, 5.591, 23.244], [7.044, 5.593, 23.245], [7.136, 4.268, 18.854], [4.279, 0.239, 20.083], [1.926, 6.331, 15.929], [9.626, 0.344, 22.139], [3.26, 9.096, 21.859], [2.936, 0.344, 23.674], [3.261, 5.595, 21.858], [0.535, 2.091, 21.658], [8.192, 0.342, 23.667], [4.376, 0.344, 22.151], [1.651, 10.194, 19.272], [1.095, 8.34, 16.168], [10.331, 10.021, 18.429], [6.618, 8.817, 19.613], [4.377, 3.845, 22.148], [0.475, 10.371, 16.496], [5.572, 5.576, 19.314], [6.839, 1.071, 19.4], [0.537, 9.088, 21.657], [8.508, 2.092, 21.851], [1.789, 2.092, 23.244], [2.935, 7.343, 23.673], [1.204, 5.891, 19.724], [4.934, 5.57, 17.496], [1.912, 5.528, 12.402], [5.656, 10.323, 13.573], [2.55, 1.43, 16.226], [10.238, 6.535, 12.666], [0.89, 3.274, 16.145], [3.711, 5.841, 14.036], [9.798, 2.061, 13.056], [6.556, 3.966, 16.394], [3.285, 6.512, 17.342], [5.791, 7.128, 13.758], [2.927, 8.938, 17.008], [10.097, 1.947, 16.602], [5.412, 1.869, 17.265], [8.136, 7.906, 16.077]]}, "structure_after_r2SCAN": {"cell_angstrom": [10.5, 10.5, 29.0], "elements": "O O Si O O O O O O O Si O O O Si Si O O Si Si O O Si Si O O Si O Si Si O Si Si Si Si Si O Si Si O Si O Si O O O O O Si O O O O O O Si O O O O O O O Si O O Si O O O O O O Hf Hf Hf O O O Hf O O O O O Hf O O O Hf Hf Hf O O O Hf O O O O O Hf O O O O O O O Hf O O O O Hf O Hf O O Hf Hf O O O Hf O O O O O Hf O Hf Hf Hf Hf O Hf O O O Hf O Hf O O Sr Sr Sr O Sr O Sr Li O O Li O Sr", "tags": "101000101101001011110110100000111000111111111010111100001000001000010111221122212111221111121222212112122121221211111212211122222221111211122221111111111111111", "positions_angstrom": [[8.416, 8.812, 10.176], [10.096, 2.97, 6.249], [1.167, 9.608, 11.345], [10.276, 7.886, 8.373], [8.275, 9.634, 7.729], [0.673, 5.413, 7.491], [8.422, 4.913, 10.452], [6.567, 9.819, 5.584], [1.178, 6.247, 9.934], [1.565, 0.418, 12.148], [7.968, 6.648, 6.598], [5.323, 3.866, 13.84], [10.433, 0.871, 7.794], [6.603, 4.826, 8.59], [6.721, 6.724, 12.552], [10.237, 1.318, 6.239], [3.538, 0.928, 13.851], [8.023, 0.044, 12.135], [8.427, 1.636, 12.134], [2.399, 5.559, 10.856], [8.426, 7.992, 5.742], [3.592, 1.898, 11.322], [6.451, 3.886, 12.737], [3.906, 7.888, 8.148], [3.736, 6.489, 10.841], [9.047, 0.356, 5.615], [1.273, 0.52, 8.625], [5.052, 3.951, 6.769], [8.095, 9.594, 6.116], [8.754, 8.41, 8.681], [6.052, 3.972, 11.132], [3.82, 8.113, 11.044], [3.168, 2.612, 9.919], [2.573, 0.771, 6.085], [4.541, 2.48, 7.22], [5.128, 10.182, 6.25], [2.273, 8.472, 11.542], [0.262, 3.176, 12.841], [8.643, 9.091, 11.732], [7.957, 7.883, 12.573], [6.806, 5.094, 10.198], [4.914, 8.711, 11.979], [2.698, 1.487, 12.636], [2.818, 4.164, 10.135], [1.802, 2.779, 13.075], [2.347, 10.496, 7.521], [7.444, 5.226, 12.922], [4.578, 6.407, 8.0], [9.33, 3.588, 10.216], [0.06, 3.709, 11.264], [6.465, 6.524, 10.916], [8.557, 2.203, 10.615], [7.896, 7.128, 8.167], [5.435, 1.147, 6.931], [3.135, 2.264, 6.424], [9.962, 4.317, 7.212], [7.239, 2.424, 12.91], [4.354, 2.448, 8.826], [2.32, 7.533, 7.91], [6.473, 6.124, 6.241], [8.878, 5.3, 6.488], [1.109, 0.936, 5.404], [4.021, 8.675, 9.534], [0.96, 6.769, 8.385], [9.624, 3.639, 8.658], [4.681, 8.892, 7.135], [5.628, 5.337, 7.392], [1.84, 1.858, 9.343], [3.78, 10.468, 5.326], [10.253, 9.014, 11.963], [10.174, 4.324, 13.771], [0.92, 9.951, 9.78], [5.596, 5.027, 21.385], [6.85, 1.525, 22.966], [0.06, 4.607, 15.834], [8.442, 1.599, 19.042], [8.319, 5.029, 21.571], [5.596, 1.525, 21.384], [5.558, -0.224, 23.341], [3.203, 8.521, 18.653], [5.557, 6.782, 23.34], [2.323, 6.673, 18.844], [4.69, 7.012, 19.664], [6.903, 9.633, 15.251], [0.304, 3.277, 23.333], [9.435, 6.777, 21.859], [-0.08, 1.27, 18.199], [9.669, 6.332, 19.743], [4.476, 3.315, 19.739], [4.81, 1.438, 19.032], [6.688, -0.142, 17.02], [6.853, 8.524, 22.966], [9.237, -0.13, 19.805], [3.071, 1.528, 21.58], [5.599, 8.522, 21.383], [9.433, 3.277, 21.858], [0.304, -0.224, 23.333], [10.317, 7.582, 17.47], [8.32, 8.526, 21.572], [9.227, 3.337, 19.737], [7.95, 8.933, 17.944], [4.183, 6.78, 21.871], [8.083, 1.394, 17.042], [8.0, 6.775, 23.389], [2.745, 3.277, 23.393], [2.934, 1.44, 18.271], [5.557, 3.279, 23.341], [7.061, 6.406, 18.848], [7.998, 3.277, 23.385], [1.596, 8.526, 22.966], [1.648, 3.458, 19.652], [0.303, 6.777, 23.333], [0.085, 4.75, 17.866], [10.071, 7.157, 14.662], [8.613, 5.021, 18.553], [5.308, 8.883, 17.883], [1.404, 1.57, 19.468], [0.347, 5.021, 21.377], [8.507, 4.968, 16.461], [1.597, 5.025, 22.965], [6.852, 5.027, 22.966], [6.95, 3.741, 18.586], [4.125, -0.332, 19.797], [1.728, 5.836, 15.763], [9.434, -0.222, 21.86], [3.068, 8.53, 21.58], [2.744, -0.222, 23.395], [3.069, 5.029, 21.579], [0.343, 1.525, 21.378], [8.0, -0.224, 23.388], [4.185, -0.222, 21.872], [1.506, 9.645, 18.992], [0.916, 7.843, 15.944], [10.17, 9.469, 18.191], [6.435, 8.266, 19.353], [4.185, 3.279, 21.869], [0.302, 9.848, 16.26], [5.388, 5.031, 19.047], [6.687, 0.532, 19.145], [0.346, 8.522, 21.378], [8.317, 1.526, 21.572], [1.598, 1.526, 22.965], [2.743, 6.777, 23.394], [1.025, 5.344, 19.472], [4.735, 5.041, 17.224], [1.935, 5.51, 12.372], [5.638, 10.327, 13.432], [2.311, 0.96, 16.043], [10.154, 6.299, 12.449], [0.602, 2.781, 15.807], [3.661, 5.598, 14.154], [9.808, 1.835, 12.921], [6.417, 3.412, 16.182], [3.04, 5.911, 17.186], [5.744, 6.923, 13.772], [2.79, 8.427, 16.712], [9.885, 1.422, 16.346], [5.252, 1.325, 17.014], [7.879, 7.407, 15.744]]}, "run_times": ["melt and quench of 2 cells with the learned potential PET-MAD, 64 runs (159 atoms): 2,457 to 6,247 s each on 4 vCPUs (AMD EPYC, Intel Xeon).", "r²SCAN relaxation, 128 runs (159 atoms): 148 to 805 s each on 16 vCPUs (AMD EPYC, Intel Xeon).", "HSE06 single point, 4 runs (159 atoms): 485 to 818 s each on 16 vCPUs (AMD EPYC, Intel Xeon)."]}